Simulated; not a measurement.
{"material": "YIr2Si2", "structure_type": "ThCr2Si2 type", "space_group": "I4/mmm (139)", "method": "Plane-wave PAW DFT, on a perfect, fully ordered crystal. r²SCAN, PBEsol and RPBE each relaxed it at 0 K within its space group, and searched its primitive cell for a lower electronic or magnetic state. Each keeps its own lattice. The main method is r²SCAN, whose lattice and moments any further method takes, with no such search. Spin–orbit coupling is left out unless it's named. Each film or square line is a flawless single crystal at 295 K, with the bulk's bands, and with walls that are assumed to scatter every electron diffusely. Grain boundaries, liners, surface states and confinement are left out, so the narrowest widths only show that model's limit. It's solved in the relaxation-time approximation, in which each state takes the transport time of the nearest patch of the Fermi surface in the bulk's full Boltzmann solution for scattering by phonons. A mean is over 192 evenly spread orientations, as for long grains in series.", "lab_check": "This model passed its lab check on elemental metals' films. With diffuse faces the main method differed from 16 measured rises in resistivity of thin single-crystal films, of 6 elemental metals and nearly all from one laboratory, by 39% on average (12 too low), where our limit for passing is 50%, and gave about half of the one magnet's. It differed from 12 less certain values by a factor of 1.5 on average. An earlier study of this model missed a stricter limit on more films. Lines are unchecked. No compound has a firm check.", "conventional_cell_by_method": {"r²SCAN": {"a_A": 4.0633, "c_A": 9.9299}, "PBEsol": {"a_A": 4.0382, "c_A": 9.9048}, "RPBE": {"a_A": 4.1005, "c_A": 10.0376}}, "primitive_cell_in_r²SCAN": {"vectors_A": [[-2.0317, 2.0317, 4.965], [2.0317, -2.0317, 4.965], [2.0317, 2.0317, -4.965]], "fractional_sites": [["Y", 0.0, 0.0, 0.0], ["Si", 0.6223, 0.6223, 0.0], ["Si", 0.3777, 0.3777, 0.0], ["Ir", 0.75, 0.25, 0.5], ["Ir", 0.25, 0.75, 0.5]]}, "largest_difference_from_a_fuller_solution_on_the_Cartesian_axes_at_5_to_20_nm_percent": {"r²SCAN": 1.6, "PBEsol": 1.9, "RPBE": 1.8, "r²SCAN with spin–orbit coupling": 1.7}, "widths_nm": [2, 3, 4, 5, 7, 10, 15, 20, 30, 50], "mean_resistivity_uohm_cm": {"r²SCAN": {"bulk": 20.3, "film": [62.8, 50.2, 43.5, 39.2, 34.1, 30.1, 26.7, 25.0, 23.4, 22.0], "line": [113.0, 83.3, 68.0, 58.7, 47.9, 39.5, 33.0, 29.6, 26.4, 23.8]}, "PBEsol": {"bulk": 19.7, "film": [60.0, 48.1, 41.7, 37.7, 32.8, 29.0, 25.8, 24.2, 22.6, 21.4], "line": [108.0, 79.3, 64.8, 56.0, 45.8, 37.9, 31.7, 28.6, 25.5, 23.1]}, "RPBE": {"bulk": 22.2, "film": [65.4, 52.6, 45.7, 41.4, 36.2, 32.0, 28.7, 27.0, 25.3, 24.0], "line": [116.0, 85.6, 70.2, 60.8, 49.9, 41.5, 34.9, 31.6, 28.3, 25.7]}, "r²SCAN with spin–orbit coupling": {"bulk": 21.3, "film": [64.5, 51.7, 44.9, 40.5, 35.3, 31.2, 27.8, 26.1, 24.4, 23.1], "line": [116.0, 85.2, 69.7, 60.2, 49.2, 40.7, 34.1, 30.7, 27.4, 24.8]}}, "least_and_most_of_the_orientations_tried_in_r²SCAN_uohm_cm": {"film": {"5 nm": [20.2, 49.5], "10 nm": [15.7, 37.7], "20 nm": [13.4, 31.2]}, "line": {"5 nm": [28.2, 74.7], "10 nm": [19.6, 50.0], "20 nm": [15.3, 37.1]}}, "by_top_face_in_r²SCAN_uohm_cm": {"(001), with the current along [100]": {"film": {"5 nm": 49.3, "10 nm": 37.7, "20 nm": 31.2}, "line": {"5 nm": 74.6, "10 nm": 49.9, "20 nm": 37.1}}, "(001), with the current at right angles to [100]": {"film": {"5 nm": 49.3, "10 nm": 37.7, "20 nm": 31.2}, "line": {"5 nm": 74.6, "10 nm": 49.9, "20 nm": 37.1}}, "(100), with the current along [010]": {"film": {"5 nm": 48.5, "10 nm": 37.1, "20 nm": 30.8}, "line": {"5 nm": 74.6, "10 nm": 49.9, "20 nm": 37.1}}, "(100), with the current at right angles to [010]": {"film": {"5 nm": 20.2, "10 nm": 15.7, "20 nm": 13.4}, "line": {"5 nm": 28.2, "10 nm": 19.6, "20 nm": 15.3}}, "(110), with the current along [1-11]": {"film": {"5 nm": 23.7, "10 nm": 19.4, "20 nm": 17.0}, "line": {"5 nm": 39.8, "10 nm": 27.3, "20 nm": 20.8}}, "(110), with the current at right angles to [1-11]": {"film": {"5 nm": 33.9, "10 nm": 28.0, "20 nm": 24.7}, "line": {"5 nm": 59.3, "10 nm": 40.6, "20 nm": 30.8}}, "(101), with the current along [010]": {"film": {"5 nm": 48.7, "10 nm": 37.2, "20 nm": 30.9}, "line": {"5 nm": 74.7, "10 nm": 50.0, "20 nm": 37.1}}, "(101), with the current at right angles to [010]": {"film": {"5 nm": 25.0, "10 nm": 19.3, "20 nm": 16.2}, "line": {"5 nm": 36.6, "10 nm": 24.7, "20 nm": 18.7}}, "(111), with the current along [1-10]": {"film": {"5 nm": 42.7, "10 nm": 33.8, "20 nm": 29.1}, "line": {"5 nm": 68.7, "10 nm": 46.7, "20 nm": 35.4}}, "(111), with the current at right angles to [1-10]": {"film": {"5 nm": 23.3, "10 nm": 17.9, "20 nm": 15.0}, "line": {"5 nm": 31.9, "10 nm": 22.0, "20 nm": 17.0}}}, "mean_resistivity_of_a_10_nm_line": {"range_across_methods_as_percent_of_their_mean": 9.0, "over_copper's_in_the_same_functional": {"r²SCAN": 4.87, "PBEsol": 4.73, "RPBE": 4.78, "r²SCAN with spin–orbit coupling": 5.02}}, "mean_resistivity_of_a_5_nm_line": {"range_across_methods_as_percent_of_their_mean": 8.1, "over_copper's_in_the_same_functional": {"r²SCAN": 4.05, "PBEsol": 3.9, "RPBE": 3.94, "r²SCAN with spin–orbit coupling": 4.15}}, "run_times": ["r²SCAN relaxation of the crystal, with a search for lower electronic states, in the DFT code (5 atoms): 859 s on 32 vCPUs (Intel Xeon).", "PBEsol relaxation of the crystal, with a search for lower electronic states, in the DFT code (5 atoms): 137 s on 32 vCPUs (AMD EPYC).", "RPBE relaxation of the crystal, with a search for lower electronic states, in the DFT code (5 atoms): 150 s on 32 vCPUs (AMD EPYC).", "r²SCAN phonons and phonon-limited resistivity, in the DFT code (5 atoms): 1,223 s on 32 vCPUs (AMD EPYC).", "PBEsol phonons and phonon-limited resistivity, in the DFT code (5 atoms): 564 s on 32 vCPUs (AMD EPYC).", "RPBE phonons and phonon-limited resistivity, in the DFT code (5 atoms): 502 s on 32 vCPUs (AMD EPYC).", "r²SCAN with spin–orbit coupling phonons and phonon-limited resistivity, in the DFT code (5 atoms): 505 s on one H100."]}